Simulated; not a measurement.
{"material": "amorphous SiO₂/largely crystalline HfO₂ with an oxide layer of 75% Rb and 25% Ti", "family": "dipole layers between amorphous silica and largely crystalline hafnia", "design": {"dopant": "Ti", "codopant": "Rb", "share": 75}, "added_cations_1e14_per_cm2": {"Rb": 5.44, "Ti": 1.81}, "method": "Learned potentials made this structure. NEP89 quenched the two films, and PET-MAD relaxed them, and then, with every mass set to 25 u, melted the middle of the stack at 5000 K, held it at 3200 K for 4.5 ps, cooled it to 1400 K in 9 ps and then to 100 K, and relaxed it. r²SCAN at 500 eV (PAW, Γ point, dipole correction) then relaxed it for up to 12 steps, towards 0.12 eV/Å. Atoms tagged 0 stayed where the potentials put them, and those tagged 2 moved as one body. The undoped stacks' and crystalline oxides' values were calculated beforehand in the DFT code, with the same PAW files. A threshold shift is the vacuum step of a blank, which is the same stack with a layer of HfO₂, less this stack's.", "check_against_measurements": "This method missed its check: for six elements, differences between mean shifts were 0.32 V off, where 0.25 was allowed and predicting no change gives 0.44. That supports a large change's direction, and not its size. The other quantities are unchecked. No measured shift was compared for Rb. Measured with Ti alone, in other stacks: about +0.25 V for 1 nm of its oxide (Maeng et al., Applied Physics Letters 96, 082905, 2010).", "limits": "There is no silicon channel, gate metal or fixed charge, and the layer was put at the interface by hand. The potentials have no explicit long-range electrostatics. PET-MAD's energies favour large dipoles more than r²SCAN's do, so it probably exaggerates differences between layers. The slab's free faces can set its gap. The melt's height is fixed by an assumed volume for each oxide, which the added thickness mostly repeats.", "note": "This is one small glass. Its step scatters from glass to glass by 0.6 to 1.2 V, depending on the layer, so only the mean of many is a prediction. A state's shares are as the DFT code divides it among the atoms, and another division would give other shares.", "zero_of_the_shifts": "The blank only adds HfO₂ to HfO₂, which should shift nothing, yet its vacuum step lies 0.26 ± 0.05 V from that of the stack with no layer, for an unknown cause. So the zero of these shifts is unsure by about that much, and those from the blank were mostly more negative than the measured ones.", "threshold_shift_of_all_cells_V": {"mean": -1.564, "standard_error": 0.106, "cells": 126, "mean_from_the_stack_with_no_layer": -1.302}, "r2SCAN": {"vacuum_step_hafnia_less_silica_eV": 0.114, "slab_gap_eV": 3.297, "highest_filled_state_shares": {"Si": 0.0, "O": 0.94, "Hf": 0.05, "Rb": 0.0, "Ti": 0.0}, "lowest_empty_state_shares": {"Si": 0.0, "O": 0.23, "Hf": 0.04, "Rb": 0.0, "Ti": 0.72}, "threshold_shift_V": -0.965, "largest_force_left_eV_per_angstrom": 0.092, "dopants": {"Rb": {"effective_coordination_number": 5.26, "oxygen_bond_angstrom": 2.889, "share_of_its_oxygens_on_Si": 0.67, "share_of_its_oxygens_on_Hf": 0.43}, "Ti": {"effective_coordination_number": 4.46, "oxygen_bond_angstrom": 1.854, "share_of_its_oxygens_on_Si": 0.12, "share_of_its_oxygens_on_Hf": 0.75}}, "Si_O_Si_bridges": 45, "oxygens_on_one_Si": 7, "O_O_bonds": 0}, "structure_from_the_learned_potentials": {"cell_angstrom": [10.5, 10.5, 29.0], "elements": "Si O Si O O O O O O Si O O O O Si Si O Si O Si O O O O Si O Si Si O O Si O O Si Si Si O O O Si O Si O O O Si Si Si Si O O O O O O O O O O O Si Si O O Si O O Si O O O O O O O Hf Hf O O Hf O O O Hf O O Hf O Hf O O Hf O Hf O O Hf Hf O O Hf O O Hf O O O O Hf Hf Hf O O O O O Hf O Hf O O O O O O O O Hf Hf O O O Hf Hf Hf O O O O O O Hf Hf O O Rb Rb Rb Rb O O O O Rb Rb Ti O Ti O", "tags": "000101000011010100011110011110011111011001010010000110010001110111100011112121111121212121212111112212112121222211122122222112111221221212221222111111111111111", "positions_angstrom": [[9.522, 5.212, 6.28], [1.116, 10.161, 7.49], [8.882, 2.516, 6.273], [1.926, 9.847, 11.571], [2.77, 6.05, 5.447], [8.274, 2.741, 12.321], [8.828, 3.955, 5.496], [6.67, 3.954, 8.846], [2.35, 8.626, 5.565], [1.227, 9.735, 5.9], [0.057, 8.457, 12.612], [2.446, 7.447, 12.426], [7.623, 1.512, 6.006], [4.501, 8.293, 9.948], [9.323, 7.994, 6.219], [3.403, 4.42, 9.012], [2.025, 3.406, 5.185], [4.542, 7.228, 8.73], [2.175, 1.933, 7.235], [2.868, 0.442, 10.886], [8.575, 0.815, 10.61], [0.818, 1.923, 9.381], [2.414, 1.931, 11.411], [5.944, 7.46, 7.912], [6.15, 8.318, 6.532], [4.404, 0.177, 11.272], [2.232, 6.481, 13.814], [10.111, 8.364, 9.242], [2.864, 0.334, 9.284], [8.635, 5.38, 7.647], [1.447, 2.0, 5.778], [6.654, 9.864, 10.062], [6.29, 2.17, 10.801], [6.846, 9.256, 13.193], [9.192, 3.957, 11.684], [1.341, 2.883, 10.572], [1.71, 0.561, 5.057], [4.316, 3.138, 9.412], [5.627, 8.721, 12.242], [3.375, 7.465, 6.015], [9.518, 6.581, 5.437], [7.535, 1.456, 11.618], [7.717, 8.217, 6.112], [4.296, 5.752, 9.386], [3.365, 7.484, 7.641], [2.111, 4.739, 6.161], [1.329, 8.324, 11.645], [8.258, 4.146, 8.622], [6.875, 0.624, 7.172], [3.033, 4.495, 7.456], [9.944, 7.774, 7.725], [7.135, 0.368, 12.786], [0.216, 3.374, 11.619], [5.924, 9.937, 6.624], [8.842, 2.826, 7.871], [10.113, 9.962, 9.411], [4.935, 7.755, 5.56], [0.576, 4.932, 6.659], [10.242, 9.147, 5.531], [0.833, 7.748, 10.167], [8.366, 10.006, 9.596], [5.841, 2.63, 9.298], [5.98, 1.523, 8.164], [8.568, 8.299, 9.854], [5.329, 9.41, 10.798], [8.836, 4.308, 10.12], [4.819, 8.841, 19.429], [1.67, 0.915, 8.388], [10.326, 1.927, 5.901], [8.086, 10.448, 8.017], [2.123, 4.205, 9.998], [0.749, 5.851, 13.602], [10.104, 1.126, 18.323], [7.995, 8.18, 12.995], [1.401, 4.648, 23.938], [10.095, 2.63, 19.77], [8.407, 6.093, 22.408], [3.22, 6.333, 18.296], [8.483, 6.402, 20.108], [10.079, 7.615, 19.748], [4.878, 10.14, 16.822], [1.395, 1.118, 20.241], [6.65, 2.257, 21.932], [4.885, 4.89, 18.76], [1.395, 2.204, 23.875], [7.142, 8.718, 17.811], [3.15, 3.5, 23.514], [4.95, 6.377, 20.33], [6.651, 3.507, 23.519], [1.376, 6.391, 20.294], [4.904, 9.898, 23.935], [1.508, 4.965, 18.716], [10.148, 7.5, 21.917], [1.273, 10.498, 18.399], [8.336, 3.546, 19.786], [8.414, 1.083, 20.271], [8.479, 10.348, 18.625], [3.105, 2.424, 19.869], [6.654, 10.227, 22.121], [8.407, 9.905, 23.932], [3.213, 7.587, 19.844], [3.154, 4.971, 22.123], [8.118, 0.306, 16.487], [6.654, 2.49, 19.76], [10.151, 10.226, 22.111], [4.879, 3.619, 20.302], [3.149, 2.25, 21.927], [1.732, 8.874, 19.478], [4.905, 0.841, 22.412], [10.154, 8.754, 23.501], [1.402, 0.838, 22.4], [10.143, 2.254, 21.921], [0.082, 3.779, 18.136], [6.546, 0.729, 18.517], [8.398, 8.872, 20.021], [8.403, 2.212, 23.884], [4.905, 6.089, 22.411], [6.277, 6.266, 18.184], [3.156, 8.752, 23.505], [6.665, 7.505, 21.926], [3.158, 7.498, 21.922], [3.156, 10.223, 22.114], [4.898, 4.65, 23.943], [1.363, 9.826, 16.482], [6.123, 3.498, 18.087], [1.404, 7.457, 23.87], [3.144, 3.787, 18.304], [0.595, 7.958, 16.513], [9.586, 6.975, 13.479], [8.414, 7.461, 23.883], [6.654, 4.978, 22.129], [3.493, 5.553, 13.958], [8.402, 0.845, 22.406], [1.404, 6.084, 22.404], [6.756, 7.528, 19.625], [4.897, 2.207, 23.888], [1.434, 3.672, 20.27], [4.91, 7.458, 23.881], [8.404, 4.655, 23.939], [10.153, 4.972, 22.118], [10.077, 9.02, 18.154], [6.66, 8.755, 23.511], [10.15, 3.501, 23.51], [1.405, 9.898, 23.925], [2.054, 7.45, 15.166], [4.387, 3.62, 12.57], [8.371, 4.867, 17.229], [9.868, 0.447, 14.431], [4.816, 6.941, 15.902], [9.574, 7.587, 15.353], [8.853, 5.28, 12.52], [4.798, 1.09, 20.275], [0.294, 6.581, 17.975], [3.34, 9.943, 14.531], [6.898, 6.461, 10.905], [6.663, 9.823, 16.456], [6.332, 9.226, 14.712], [4.802, 0.024, 18.653], [3.134, 0.908, 18.352]]}, "structure_after_r2SCAN": {"cell_angstrom": [10.5, 10.5, 29.0], "elements": "Si O Si O O O O O O Si O O O O Si Si O Si O Si O O O O Si O Si Si O O Si O O Si Si Si O O O Si O Si O O O Si Si Si Si O O O O O O O O O O O Si Si O O Si O O Si O O O O O O O Hf Hf O O Hf O O O Hf O O Hf O Hf O O Hf O Hf O O Hf Hf O O Hf O O Hf O O O O Hf Hf Hf O O O O O Hf O Hf O O O O O O O O Hf Hf O O O Hf Hf Hf O O O O O O Hf Hf O O Rb Rb Rb Rb O O O O Rb Rb Ti O Ti O", "tags": "000101000011010100011110011110011111011001010010000110010001110111100011112121111121212121212111112212112121222211122122222112111221221212221222111111111111111", "positions_angstrom": [[9.522, 5.212, 6.28], [1.116, 10.161, 7.49], [8.882, 2.516, 6.273], [1.949, 9.856, 11.51], [2.77, 6.05, 5.447], [8.277, 2.722, 12.306], [8.828, 3.955, 5.496], [6.67, 3.954, 8.846], [2.35, 8.626, 5.565], [1.227, 9.735, 5.9], [0.167, 8.452, 12.604], [2.57, 7.455, 12.308], [7.623, 1.512, 6.006], [4.5, 8.299, 9.937], [9.323, 7.994, 6.219], [3.404, 4.42, 9.017], [2.025, 3.406, 5.185], [4.542, 7.228, 8.73], [2.175, 1.933, 7.235], [2.907, 0.452, 10.861], [8.569, 0.822, 10.569], [0.832, 1.909, 9.396], [2.455, 1.935, 11.409], [5.944, 7.46, 7.912], [6.15, 8.318, 6.532], [4.431, 0.158, 11.278], [2.362, 6.413, 13.645], [10.111, 8.352, 9.248], [2.9, 0.359, 9.258], [8.635, 5.38, 7.647], [1.447, 2.0, 5.778], [6.66, 9.859, 10.031], [6.277, 2.165, 10.806], [6.949, 9.203, 13.132], [9.207, 3.933, 11.679], [1.367, 2.88, 10.58], [1.71, 0.561, 5.057], [4.311, 3.131, 9.389], [5.692, 8.686, 12.208], [3.375, 7.465, 6.015], [9.518, 6.581, 5.437], [7.541, 1.446, 11.598], [7.717, 8.217, 6.112], [4.297, 5.753, 9.374], [3.365, 7.484, 7.641], [2.111, 4.739, 6.161], [1.401, 8.317, 11.595], [8.258, 4.146, 8.622], [6.875, 0.624, 7.172], [3.033, 4.495, 7.456], [9.944, 7.774, 7.725], [7.164, 0.334, 12.745], [0.226, 3.342, 11.619], [5.924, 9.937, 6.624], [8.842, 2.826, 7.871], [10.114, 9.95, 9.402], [4.935, 7.755, 5.56], [0.576, 4.932, 6.659], [10.242, 9.147, 5.531], [0.853, 7.737, 10.136], [8.372, 9.996, 9.586], [5.835, 2.633, 9.302], [5.98, 1.523, 8.164], [8.567, 8.286, 9.848], [5.355, 9.393, 10.788], [8.852, 4.301, 10.115], [5.021, 8.786, 19.274], [1.67, 0.915, 8.388], [10.326, 1.927, 5.901], [8.086, 10.448, 8.017], [2.105, 4.206, 9.972], [0.864, 5.825, 13.394], [10.336, 1.047, 18.173], [8.097, 8.14, 12.88], [1.636, 4.597, 23.794], [10.331, 2.558, 19.621], [8.641, 6.042, 22.264], [3.45, 6.275, 18.145], [8.712, 6.338, 19.954], [10.299, 7.539, 19.621], [5.068, 10.136, 16.682], [1.615, 1.064, 20.092], [6.884, 2.206, 21.788], [5.12, 4.822, 18.616], [1.629, 2.154, 23.731], [7.34, 8.66, 17.681], [3.384, 3.45, 23.37], [5.182, 6.325, 20.176], [6.886, 3.456, 23.374], [1.611, 6.326, 20.146], [5.139, 9.848, 23.79], [1.745, 4.893, 18.566], [10.382, 7.449, 21.773], [1.511, 10.426, 18.273], [8.574, 3.485, 19.619], [8.643, 1.029, 20.112], [8.713, 10.284, 18.484], [3.337, 2.372, 19.731], [6.889, 10.176, 21.977], [8.642, 9.854, 23.788], [3.435, 7.518, 19.708], [3.389, 4.92, 21.978], [8.359, 0.231, 16.337], [6.898, 2.427, 19.61], [10.385, 10.176, 21.967], [5.123, 3.569, 20.157], [3.384, 2.199, 21.782], [1.955, 8.806, 19.342], [5.139, 0.791, 22.268], [10.389, 8.703, 23.356], [1.636, 0.788, 22.256], [10.377, 2.203, 21.776], [0.342, 3.686, 17.969], [6.776, 0.652, 18.352], [8.616, 8.809, 19.877], [8.637, 2.161, 23.74], [5.139, 6.039, 22.267], [6.508, 6.207, 18.032], [3.39, 8.702, 23.36], [6.899, 7.454, 21.782], [3.392, 7.448, 21.778], [3.391, 10.172, 21.97], [5.133, 4.6, 23.798], [1.6, 9.74, 16.35], [6.344, 3.415, 17.926], [1.638, 7.406, 23.726], [3.387, 3.719, 18.146], [0.778, 7.887, 16.4], [9.693, 6.942, 13.415], [8.648, 7.41, 23.739], [6.888, 4.927, 21.985], [3.617, 5.466, 13.749], [8.636, 0.795, 22.262], [1.638, 6.034, 22.26], [6.98, 7.458, 19.486], [5.132, 2.157, 23.744], [1.673, 3.62, 20.122], [5.144, 7.407, 23.737], [8.638, 4.605, 23.795], [10.387, 4.921, 21.974], [10.3, 8.946, 18.019], [6.894, 8.704, 23.366], [10.384, 3.45, 23.366], [1.64, 9.848, 23.781], [2.201, 7.333, 15.03], [4.515, 3.155, 13.14], [8.618, 4.802, 17.071], [10.148, 0.538, 14.39], [4.981, 6.882, 15.777], [9.717, 7.47, 15.29], [8.875, 5.238, 12.538], [5.038, 1.039, 20.122], [0.519, 6.506, 17.842], [3.534, 9.775, 14.406], [6.854, 6.387, 10.952], [6.864, 9.793, 16.369], [6.458, 9.135, 14.649], [5.012, -0.03, 18.522], [3.348, 0.863, 18.222]]}, "run_times": ["melt and quench of 2 cells with the learned potential PET-MAD, 64 runs (159 atoms): 2,963 to 5,869 s each on 4 vCPUs (AMD EPYC, Intel Xeon).", "r²SCAN relaxation, 126 runs (159 atoms): 98 to 1,283 s each on 16 vCPUs (AMD EPYC, Intel Xeon).", "HSE06 single point, 4 runs (159 atoms): 597 to 708 s each on 16 vCPUs (AMD EPYC)."]}